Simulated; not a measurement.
{"formula": "BaAgInTe3", "space_group": "P2_1/m", "property": "effective masses", "method": {"name": "r²SCAN+rVV10 without spin–orbit coupling or phonons, as the bare bands' conductivity masses, averaged over each edge's carriers at 300 K", "program": "The DFT code and BoltzTraP2 26.3.1", "known_error": "In our tests against HSE06 with spin–orbit coupling, r²SCAN's mean masses were 8% off for the electrons of 12 semiconductors and 13% off for the holes of nine, which were mostly too light."}, "notes": ["A carrier's mass is the harmonic mean over directions.", "The distance to the next band is the least at one k-point, among the states within 0.1 eV of the edge.", "Spin–orbit coupling on its heavy atoms can change the masses markedly.", "The remaining notes are on the crystal's structure and ground state.", "r²SCAN+rVV10 puts Cu's and Ag's filled d levels too high, so such a compound's gap is typically 0.6 to 1.1 eV too narrow, and can close.", "With spin–orbit coupling a gap in r²SCAN+rVV10 is usually too narrow, so it needn't be nearer the real one than the gap without."], "values": {"electron_mass_mₑ": 0.2, "electron_masses_by_direction_mₑ": {"along b": 0.13, "along [101]": 0.2, "at 9° from [10−1]": 0.44}, "electron_density_of_states_mass_mₑ": 0.21, "effective_density_of_conduction_states_at_300_K_per_cm3": 2.3e+18, "conduction_bottom_at": "Γ", "distance_to_the_next_conduction_band_eV": 0.54, "hole_mass_mₑ": 0.62, "hole_masses_by_direction_mₑ": {"along b": 0.25, "at 4° from the normal to the ab plane": 1.5, "at 4° from a": 7.6}, "hole_density_of_states_mass_mₑ": 1.2, "effective_density_of_valence_states_at_300_K_per_cm3": 3.2e+19, "valence_top_at": "Γ", "distance_to_the_next_valence_band_eV": 0.22}, "structure": {"cell": {"a": 8.819, "b": 4.626, "c": 10.461, "beta": 98.12}, "sites": [["Ag", "2e", 0.086, 0.25, 0.4691], ["Ba", "2e", 0.3681, 0.25, 0.2303], ["In", "2e", 0.2154, 0.25, 0.805], ["Te", "2e", 0.3929, 0.25, 0.6085], ["Te", "2e", 0.697, 0.25, 0.0396], ["Te", "2e", 0.9113, 0.25, 0.6885]], "relaxed_in": "r²SCAN+rVV10", "starting_structure": "a calculated one from the Alexandria database"}, "ground_state": {"method": "r²SCAN+rVV10", "program": "dft", "energy_above_hull_meV_per_atom": 56, "magnetic_order": "none"}, "run_times": {"this_property": ["r²SCAN+rVV10 single point with band energies, 6 runs (12 atoms, 60 k-points): from 14 s (bands at 39 k-points) to 35 s (bands at 320 k-points) on 16 vCPUs (AMD EPYC), summing to 2.4 min.", "BoltzTraP2, band interpolation and Boltzmann transport (12 atoms, 5 bands, 653 irreducible k-points): 21 s on 4 vCPUs (AMD EPYC).", "Together these used 40 vCPU-minutes."]}}